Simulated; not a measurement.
{"formula": "La3CoSb", "space_group": "Pnma", "property": "magnetic moments under pressure", "method": {"name": "r²SCAN+rVV10, from cells of slightly less and more volume with the shape and atoms relaxed, at 0 K", "program": "dft", "known_error": "In our tests of r²SCAN on three strongly magnetic metals, the net moment's fall with pressure was within 12% of the measured one in two of them, but three times too small in YFe₂, and in 29 crystals whose d ln m/d ln V was 1 or more, another meta-GGA found no magnetic order in half, and typically differed by a factor of two in the rest."}, "notes": ["The values leave out spin–orbit coupling.", "The remaining notes are on the crystal's structure and ground state.", "r²SCAN puts the magnetic metals Cr, Fe and Co too low in energy beside many of their compounds, so one that has been made can seem unstable, most of all where that element is among its competing phases."], "caution": "Some of these results are doubtful; see the notes after them.", "structure": {"cell": {"a": 8.327, "b": 4.712, "c": 14.899}, "sites": [["La", "4c", 0.0392, 0.25, 0.0958], ["La", "4c", 0.1447, 0.25, 0.5063], ["La", "4c", 0.2909, 0.25, 0.7938], ["Co", "4c", 0.175, 0.25, 0.935], ["Sb", "4c", 0.4216, 0.25, 0.1796]], "relaxed_in": "r²SCAN+rVV10", "starting_structure": "a calculated one from the Alexandria database"}, "values": {"log_moment_slope_with_log_volume": null, "hydrostatic_bulk_modulus_GPa": 50.2}, "ground_state": {"method": "r²SCAN+rVV10", "program": "dft", "energy_above_hull_meV_per_atom": 11, "magnetic_order": "antiferromagnetic"}, "notes_on_the_results": {"notes": ["Those differ slightly, which adds to the error of any difference between the runs, and can by itself fail a check.", "With 2% less and more volume (steps of 0.02 in ln V), and the shape and atoms relaxed, in the same magnetic order, the pressure changes by +1.05 and −0.96 GPa, which is a bulk modulus of 50.2 GPa. Each 1% of volume changes a by 0.42%, b by 0.24% and c by 0.33%.", "The integral of the spin density's size, which is 0.19 μB per atom, changes by −1.80% when squeezed and by +0.65% when stretched. Those make no single slope, as where the spin state changes. The squeezed side alone gives a d ln m/d ln V of 0.90 and the stretched side 0.33, and neither counts as a result.", "Its elastic constants didn't settle whether the structure is mechanically stable, and these results are for it with its symmetry kept.", "The remaining notes are on the crystal's structure and ground state.", "Only some starts reach its moments, and DFT often gives such a metal moments that the real one lacks, so this one's may not be real."]}, "run_times": {"this_property": ["r²SCAN+rVV10 relaxation in a fixed cell, 6 runs (40 atoms, 108 k-points, spin-polarised): from 59 min (6 steps) to 1.7 h (7 steps) on 16 vCPUs (Intel Xeon), summing to 8.2 h.", "r²SCAN+rVV10 relaxation in a fixed cell, 2 runs (40 atoms, 108 k-points, spin-polarised, 1 step): 7.7 to 10 min each on 16 vCPUs (Intel Xeon).", "Together these used 136 vCPU-hours."]}}